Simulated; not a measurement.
{"formula": "P3N5", "space_group": "C2/c", "property": "point defect", "of": {"defect": "C on N's site", "site": ["N", "8f", 0.1448, 0.3554, 0.9001]}, "method": {"name": "DD-RSH-CAM supercell at one k-point, with the atoms held where r²SCAN left them after a search in PBEsol, and corrected for its size", "program": "VASP 6.6.1, with our DFT code for the band gap and the permittivities, our DFT code for the search for higher spins, and pydefect 0.10.1 for the correction", "known_error": "Four deep acceptors' levels were 0.4 to 1.2 eV deeper than measured."}, "notes": ["Charges from +1 to −1 were calculated, in a supercell of 80 atoms whose images lie 9.7 Å apart. There, at one mean-value k-point, away from Γ, VASP relaxed eight defect structures with PBEsol, and then, with r²SCAN, the best at each charge that the defect held. A relaxation stops, often at its first step in the second functional, once it is predicted to gain under 4 meV more in the first or 8 meV in the second, and that gain is counted. One that runs out of steps may have up to 50 meV left. The size correction (after Kumagai and Oba) uses a static permittivity of 7.7 to 8.7 by axis. Of three sites it is on the one that is lowest at a charge of −1, by 1.16 and 1.29 eV in PBEsol. Its other charges were started only there, and on another site its levels may differ. Of the five sites that N has, only three were calculated.", "Only the nearest neighbours are listed, so longer bonds may be left out.", "The remaining notes are on the crystal's structure and ground state.", "A measured crystal that otherwise matches it is reported with a distortion to a lower symmetry, which the calculated one lacks.", "The gap in r²SCAN is typically 20 to 30% too narrow, by our tests."], "caution": "Some of these results are doubtful; see the notes after them.", "values": {"host_band_gap_eV": 6.42, "stable_charges": [1, 0, -1], "transition_levels": [{"charges": "+1/0", "above_valence_band_eV": null, "below_conduction_band_eV": null}, {"charges": "0/-1", "above_valence_band_eV": 2.41, "below_conduction_band_eV": 4.01}]}, "structure": {"cell": {"a": 8.132, "b": 5.862, "c": 9.183, "beta": 115.73}, "sites": [["P", "4e", 0, 0.4825, 0.25], ["P", "8f", 0.134, 0.2041, 0.0551], ["N", "4a", 0, 0, 0], ["N", "8f", 0.1315, 0.3612, 0.1914], ["N", "8f", 0.1448, 0.3554, 0.9001]], "relaxed_in": "r²SCAN", "starting_structure": "a measured one from the Crystallography Open Database"}, "ground_state": {"method": "r²SCAN", "program": "our DFT code", "energy_above_hull_meV_per_atom": 0, "magnetic_order": "none"}, "notes_on_the_results": {"notes": ["VASP then ran DD-RSH-CAM on three of the defect's structures and on the perfect cell, with the atoms held. Those are the states that were stable in r²SCAN or might become so, and the hybrid hasn't tested any other charge. The valence-band top is the perfect cell's highest level, moved by r²SCAN's step from its k-point to the true top, and the gap of 6.4 eV is DD-RSH-CAM's by our DFT code. DD-RSH-CAM's share of exact exchange falls from 100% at short range to 26% at long range, which is the inverse of the crystal's electronic permittivity, and is half way between at 0.4 Å.", "As the Fermi level rises through the gap, the defect's charge goes from +1 to 0, then −1. (0/−1) lies 2.41 eV above the valence-band top and 4.01 eV below the conduction-band bottom.", "At a charge of −1, it has 3 P at 1.68 to 1.72 Å, where N had 3 P at 1.67 to 1.71 Å. At a charge of 0, with one unpaired electron and 61% of the atoms' spin on one C, it has 3 P at 1.74 to 1.77 Å, where N had 3 P at 1.67 to 1.71 Å. At a charge of +1, it has 3 P at 1.73 to 1.76 Å, where N had 3 P at 1.67 to 1.71 Å.", "Where a closed shell's last filled and first empty orbitals lay close in energy and were at least partly localised, our DFT code relaxed it in r²SCAN both without spin and as a triplet. For the charge of +1, where they lay 0.25 eV apart, the triplet puts a hole into the valence band, and so isn't counted as a state of the defect; its total energy is 0.02 eV lower than the closed shell's. With the true, wider gap the defect might hold such a triplet, so the spin at +1 is unsure in r²SCAN. Our DFT code then ran DD-RSH-CAM on both spins, each held at its own structure in r²SCAN. In DD-RSH-CAM the triplet at +1 puts a carrier into a band. At the closed shell's structure instead, the triplet puts a carrier into a band. No state with opposed spins and no net moment was sought.", "At a charge of +1, DD-RSH-CAM leaves a force of 2.1 eV/Å, net of any in the perfect cell, on an atom, so that state might gain up to some tenths of an eV by relaxing.", "With two or more holes, this defect may have a lower structure than the search found, since the atoms around it can then bond or move in more ways than were tried. So the values that this is likeliest to change aren't given, and the others are for the structures that were found.", "The remaining notes are on the crystal's structure and ground state.", "The crystal's relaxation began in space group Cc with 16 atoms in the primitive cell, and ended within 0.03 Å of the higher symmetry of space group C2/c."]}, "run_times": {"this_property": ["Our DFT code, r²SCAN DFPT permittivity and Born charges with their ground state (16 atoms, 50 k-points, further k-points of its own for the field's response): 10 s on 16 vCPUs (AMD EPYC).", "Our DFT code, RPA@r²SCAN dielectric matrix at one q-point with its ground state (16 atoms, 3 k-points, 823 empty bands, 150 eV screening cutoff): 19 s on 16 vCPUs (AMD EPYC).", "Our DFT code, DD-RSH-CAM single point (16 atoms, 30 k-points): 33 s on 16 vCPUs (AMD EPYC).", "Our DFT code, DD-RSH-CAM's screened stand-in single point with band energies (16 atoms, 30 k-points, bands at 2 k-points): 59 s on 16 vCPUs (AMD EPYC).", "Our DFT code, r²SCAN single point (16 atoms, 50 k-points): 17 s on 4 vCPUs (Intel Xeon).", "Our DFT code, r²SCAN single point (16 atoms, 192 k-points): 9 s on 16 vCPUs (AMD EPYC).", "Our DFT code, HSE06 single point with band energies (16 atoms, 30 k-points, bands at 2 k-points): 54 s on 16 vCPUs (AMD EPYC).", "Our DFT code, r²SCAN single point with band energies (16 atoms, 120 k-points, bands at 4 k-points): 15 s on 4 vCPUs (AMD EPYC).", "Our DFT code, r²SCAN DFPT Γ-point phonons, permittivity and Born charges with their ground state (16 atoms, 50 k-points, further k-points of its own for the field's response): 37 s on 16 vCPUs (AMD EPYC).", "pydefect, finite-size charge corrections, 13 runs: 2 to 4 s each on 4 vCPUs, summing to 38 s.", "Our DFT code, r²SCAN relaxation of a supercell's atoms, to compare its spins, 2 runs (80 atoms, 1 k-point): 69 s (4 steps) and 4.2 min (spin-polarised, 5 steps) on 4 vCPUs (Intel Xeon).", "Our DFT code, DD-RSH-CAM single point of a supercell, to compare its spins, 3 runs (80 atoms, 1 k-point): from 1.9 min to 13 min (spin-polarised) on 4 vCPUs (Intel Xeon), summing to 23 min.", "Its runs, timed or not, include those on the perfect crystal, and the semilocal search for the defect's structures."]}}